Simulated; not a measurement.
{"formula": "AgFe2GaTe4", "space_group": "I-42m", "property": "phonon spectrum", "method": {"name": "harmonic phonons by finite displacements in r²SCAN+rVV10", "program": "The DFT code for the forces and phonopy 4.13 for the interpolation, with our own scripts for the force constants and sums", "known_error": "In our tests of r²SCAN on magnetic insulators, mostly with a U, the highest optical frequency at Γ, without any longitudinal shift, was typically 1% from the measured one and at worst 35% (17 crystals), and the entropy, which lacks the spins' part, up to 22% too low (4)."}, "notes": ["The force constants are from frozen waves at 4 distinct wavevectors, on a superlattice that is at least 12 Å across.", "The LO–TO splitting is from Born charges and ε∞ found by perturbation theory with PBEsol+U, on the crystal as relaxed in PBEsol+U, with a U of 3.5 eV on Fe, so the longitudinal modes and the highest frequency are less sure than the rest.", "The optical frequencies at Γ are without the shift of the longitudinal modes.", "The sums over the modes are given whether or not the crystal survives to each temperature, and leave out anharmonicity, thermal expansion and the spins' part.", "An instability between the calculated wavevectors could be missed, as could a weak one to a uniform strain.", "The Debye temperature is that of a Debye spectrum with the same mean frequency, and can lie far from the usual one, which rests on the sound waves.", "The dispersion's lines are in the reciprocal axes of the conventional cell, and run from Γ up to the wave that doubles the primitive cell. A point with * is interpolated, which is least sure for the lowest branches, and can make a real mode imaginary. At ζ = 0 the longitudinal modes have their shift for that direction.", "Wavevectors q are in the reciprocal axes of the conventional cell.", "The values leave out spin–orbit coupling.", "The remaining notes are on the crystal's structure and ground state.", "r²SCAN's large moments can open a gap in a chalcogenide or pnictide of Fe, Co or Ni that is really a metal, as FeSe is, though a real gap may also be over twice as wide.", "r²SCAN+rVV10 can choose the wrong magnetic order, or give one to a crystal that really has none."], "values": {"has_imaginary_modes": false, "highest_frequency_cm-1": 222, "optical_frequencies_at_gamma_cm-1": [41, 41, 55, 64, 64, 75, 126, 128, 131, 131, 136, 136, 193, 195, 197, 197, 201, 201, 209, 209, 213], "highest_longitudinal_frequency_at_gamma_cm-1": 222, "frequencies_at_zone_boundary_cm-1": {"q = (1/2, 1/2, 0)": [31, 33, 34, 38, 41, 46, 58, 72, 104, 108, 116, 124, 134, 140, 147, 194, 196, 198, 204, 204, 205, 205, 208, 210], "q = (0, 0, 1)": [34, 34, 42, 46, 46, 55, 55, 62, 81, 93, 132, 132, 136, 136, 140, 194, 198, 198, 201, 204, 204, 210, 210, 218], "q = (1/2, 0, 1/2)": [35, 36, 45, 51, 53, 55, 66, 68, 92, 94, 114, 123, 132, 140, 143, 189, 191, 200, 203, 205, 205, 208, 212, 215]}, "dispersion_cm-1": {"(ζ, 0, 0)": {"ζ = 0": [0, 0, 0, 41, 41, 55, 64, 64, 75, 126, 128, 131, 132, 136, 136, 193, 195, 197, 198, 201, 201, 209, 213, 222], "ζ = 1/4*": [23, 26, 42, 42, 47, 58, 61, 64, 73, 118, 118, 132, 132, 138, 139, 190, 192, 200, 201, 202, 205, 207, 211, 220], "ζ = 1/2*": [34, 42, 44, 46, 56, 60, 63, 67, 85, 105, 108, 126, 130, 141, 143, 189, 191, 201, 203, 204, 207, 208, 209, 216], "ζ = 3/4*": [34, 40, 45, 48, 49, 55, 60, 63, 89, 98, 116, 130, 131, 140, 142, 193, 196, 200, 200, 206, 207, 207, 212, 213], "ζ = 1": [34, 34, 42, 46, 46, 55, 55, 62, 81, 93, 132, 132, 136, 136, 140, 194, 198, 198, 201, 204, 204, 210, 210, 218]}, "(ζ, ζ, 0)": {"ζ = 0": [0, 0, 0, 41, 41, 55, 64, 64, 75, 126, 128, 131, 132, 136, 136, 193, 195, 197, 198, 201, 201, 209, 213, 222], "ζ = 1/8*": [14, 19, 32, 41, 44, 56, 62, 64, 74, 121, 122, 132, 135, 136, 138, 191, 193, 199, 200, 202, 203, 209, 212, 220], "ζ = 1/4*": [24, 35, 41, 41, 56, 56, 62, 66, 68, 116, 118, 126, 137, 138, 141, 188, 193, 200, 202, 203, 206, 209, 209, 215], "ζ = 3/8*": [30, 36, 38, 40, 49, 50, 56, 70, 88, 116, 117, 121, 136, 139, 145, 190, 194, 202, 203, 204, 206, 206, 208, 210], "ζ = 1/2": [31, 33, 34, 38, 41, 46, 58, 72, 104, 108, 116, 124, 134, 140, 147, 194, 196, 198, 204, 204, 205, 205, 208, 210]}, "(0, 0, ζ)": {"ζ = 0": [0, 0, 0, 41, 41, 55, 64, 64, 75, 126, 128, 131, 131, 136, 138, 194, 195, 197, 197, 201, 201, 209, 209, 222], "ζ = 1/4*": [12, 12, 23, 42, 42, 54, 63, 63, 73, 126, 129, 131, 132, 132, 140, 195, 195, 197, 197, 201, 201, 209, 209, 222], "ζ = 1/2*": [23, 23, 42, 43, 43, 53, 60, 60, 68, 118, 131, 132, 132, 132, 141, 195, 198, 198, 198, 202, 202, 209, 209, 220], "ζ = 3/4*": [31, 31, 44, 45, 45, 57, 57, 64, 68, 105, 132, 132, 134, 135, 140, 195, 198, 198, 200, 203, 203, 209, 209, 218], "ζ = 1": [34, 34, 42, 46, 46, 55, 55, 62, 81, 93, 132, 132, 136, 136, 140, 194, 198, 198, 201, 204, 204, 210, 210, 218]}}, "density_of_states": {"bin_width_cm-1": 20, "percent_of_modes": [0, 9, 18, 8, 2, 8, 13, 4, 0, 11, 27, 0]}, "mean_frequency_cm-1": 127, "mean_frequency_by_element_cm-1": {"Ag": 86, "Fe": 166, "Ga": 161, "Te": 110}, "debye_temperature_of_the_mean_frequency_K": 245, "widest_gap_cm-1": 41, "branch_groups": [{"branches": 15, "range_cm-1": [0, 147], "kinetic_energy_percent": {"Te": 63, "Ag": 20, "Fe": 10}}, {"branches": 9, "range_cm-1": [188, 222], "kinetic_energy_percent": {"Fe": 49, "Te": 28, "Ga": 23}}], "zero_point_energy_meV_per_atom": 23.7, "vibrational_free_energy_meV_per_atom": {"50 K": 22, "100 K": 15, "200 K": -12, "298 K": -50, "600 K": -212, "1000 K": -486}, "vibrational_entropy_J_per_K_mol_atoms": {"50 K": 8.0, "100 K": 18.2, "200 K": 32.8, "298 K": 42.2, "600 K": 59.2, "1000 K": 71.9}, "isochoric_heat_capacity_J_per_K_mol_atoms": {"50 K": 10.9, "100 K": 18.4, "200 K": 22.9, "298 K": 24.0, "600 K": 24.7, "1000 K": 24.9}, "isochoric_specific_heat_at_298_K_J_per_g_K": 0.24, "mean_on_site_force_constant_N_per_m": {"Ag": 60, "Fe": 104, "Ga": 124, "Te": 119}, "rms_displacement_along_one_axis_at_298_K_Å": {"Ag": 0.159, "Fe": 0.129, "Ga": 0.125, "Te": 0.123}, "rms_displacement_along_one_axis_at_0_K_Å": {"Ag": 0.051, "Fe": 0.051, "Ga": 0.047, "Te": 0.042}, "rms_displacement_by_axis_at_298_K_Å": {"Ag": {"c": 0.164, "perpendicular to c": 0.156}, "Fe": {"c": 0.127, "perpendicular to c": 0.13}, "Ga": {"c": 0.122, "perpendicular to c": 0.126}, "Te": {"c": 0.123, "perpendicular to c": 0.123}}}, "structure": {"cell": {"a": 6.135, "c": 12.218}, "sites": [["Ag", "2a", 0, 0, 0], ["Fe", "4d", 0, 0.5, 0.25], ["Ga", "2b", 0, 0, 0.5], ["Te", "8i", 0.2411, 0.2411, 0.3698]], "relaxed_in": "r²SCAN+rVV10", "starting_structure": "a calculated one from the Materials Project"}, "ground_state": {"method": "r²SCAN+rVV10", "program": "dft", "energy_above_hull_meV_per_atom": 83, "magnetic_order": "antiferromagnetic"}, "notes_on_the_results": {"notes": ["The zone's boundary is listed only where a wave doubles the cell. The softest mode there has 50% of its kinetic energy on Te and 41% on Ag, and moves the atoms mostly perpendicular to c. Ag moves furthest.", "The forces are those of its calculated antiferromagnetic order at 0 K."]}, "run_times": {"this_property": ["r²SCAN+rVV10 single point, 35 runs (spin-polarised): from 27 s (8 atoms, 256 k-points) to 3.2 min (16 atoms, 128 k-points) on 16 vCPUs (AMD EPYC), summing to 63 min.", "PBEsol+U single point, 5 runs (spin-polarised): from 15 s (16 atoms, 16 k-points, light settings) to 56 s (8 atoms, 180 k-points) on 4 vCPUs (AMD EPYC), summing to 2.8 min.", "PBEsol+U single point (16 atoms, 90 k-points, spin-polarised): 48 s on 16 vCPUs (AMD EPYC).", "PBEsol+U search for the lowest filling of the orbitals, 2 runs (16 atoms, 8 k-points, spin-polarised, light settings): 35 to 72 s each on 4 vCPUs (AMD EPYC).", "PBEsol+U relaxation (16 atoms, 3×3×3 k-mesh, spin-polarised, 5 steps): 32 s on 16 vCPUs (AMD EPYC).", "PBEsol+U single point with band energies (8 atoms, 180 k-points, bands at 109 k-points, spin-polarised): 35 s on 16 vCPUs (AMD EPYC).", "PBEsol+U single point with band energies, 4 runs (8 atoms, 180 k-points, spin-polarised): from 49 s (bands at 25 k-points) to 62 s (bands at 30 k-points) on 4 vCPUs (AMD EPYC), summing to 3.6 min.", "PBEsol+U DFPT permittivity and Born charges with their ground state (8 atoms, 96 k-points, 192-point k-mesh for the field's response in a reduced basis, spin-polarised): 4.8 min on 16 vCPUs (AMD EPYC).", "PBEsol+U DFPT permittivity and Born charges with their ground state (8 atoms, 400 k-points, 960-point k-mesh for the field's response in a reduced basis, spin-polarised): 10 min on 32 vCPUs (Intel Xeon).", "phonopy, phonon spectrum and thermal properties from given force constants (8 atoms): 3 s on 4 vCPUs (AMD EPYC).", "phonopy, phonon density of states from given force constants (8 atoms): 2 s on 4 vCPUs (AMD EPYC).", "phonopy, phonon dispersion from given force constants (8 atoms): 1 s on 4 vCPUs (AMD EPYC).", "Together these used 25 vCPU-hours."]}}